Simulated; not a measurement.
{"formula": "Na3Sb", "space_group": "P6_3/mmc", "property": "the band gap in LAK, TASK, mTASK or HLE17, semilocal stand-ins for a hybrid", "method": {"name": "a meta-GGA made for gaps, starting from the crystal as relaxed in r²SCAN+rVV10", "program": "VASP 6.6.1", "settings": {"functional": "mTASK"}, "run_in": "mTASK", "in_general": "Each meta-GGA is self-consistent on the ground state's structure and magnetic order, without spin–orbit coupling. In our tests against measured gaps, mean errors for s–p semiconductors and wide-gap insulators were: TASK +0.1 and −0.5 eV, mTASK +0.4 and +0.5, LAK −0.2 and −2.4, HLE17 −0.3 and −1.7, and r²SCAN −0.6 and −2.5. All were low for oxides with empty d shells, and TASK averaged −0.7 in oxides and fluorides. VASP gives the levels, and our own scripts find the band edges. Any check in GPAW calls Libxc through a wrapper of our own for LAK and HLE17, and makes some of its PAW files afresh.", "caveats": ["Where Na or a heavier alkali is a main cation, and any other metal is Bi or of groups 1 and 2, mTASK can make a gap far too wide."]}, "notes": ["Where Na or a heavier alkali is a main cation, and any other metal is Bi or of groups 1 and 2, mTASK can make a gap far too wide. TASK gives CsK₂Sb 2.9 eV, and mTASK 3.4, for a measured 1.2 (as quoted by Aryal et al., 2025). In our 19 such crystals to which r²SCAN gives under 3.5 eV, TASK lay 1.1 eV over HSE06 on average, though HSE06 may itself be too low."], "values": {"band_gap_in_mTASK_in_eV": 2.75, "excess_of_the_least_direct_gap_over_the_band_gap_in_mTASK_in_eV": 0}, "structure": {"cell": {"a": 5.305, "c": 9.436}, "sites": [["Na", "2b", 0, 0, 0.25], ["Na", "4f", "1/3", "2/3", 0.5832], ["Sb", "2c", "1/3", "2/3", 0.25]], "relaxed_in": "r²SCAN+rVV10", "starting_structure": "a measured one from the Crystallography Open Database"}, "notes_on_the_results": {"notes": ["Band gap in mTASK, by VASP, on the structure that r²SCAN+rVV10 gave: 2.75 eV, direct, at Γ.", "Band gap in r²SCAN+rVV10 itself, by our DFT code in the ground state: 0.98 eV, direct, at Γ."]}, "run_times": {"this_calculation": ["VASP, mTASK ground state and band-edge search (8 atoms, 108 k-points): 2.2 min on 16 vCPUs (Intel Xeon)."]}}